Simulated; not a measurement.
{"title": "A matched pair for the selective deposition of Ru: Ru(acac)₂(CO)₂, with no inhibitor, on oxidised TiN and on SiO₂", "precursor": "Ru(acac)₂(CO)₂ [bis(acetylacetonato)dicarbonylruthenium]", "co-reactant": "H₂ [hydrogen]", "series": ["Selective deposition: Ru(acac)₂(CO)₂ [bis(acetylacetonato)dicarbonylruthenium], with no inhibitor, on two surfaces. The first is each member in turn, and the second is amorphous SiO₂ with 4.1 OH per nm²", "Selective deposition: each precursor, with no inhibitor, on two surfaces. The first is TiN(111), with a full layer of O in the places of the next N, and H on one O in three, and the second is amorphous SiO₂ with 4.1 OH per nm²"], "method": "Plane-wave PAW DFT, on periodic slabs. Learned potentials quenched any glass and proposed the poses and paths, and r²SCAN+rVV10 refined the lowest, so it gives the structures, bond lengths and charges. The other functionals' energies are single points on those structures, with hybrids only where the slab has a gap. A lower pose or path may exist, and only a few sorts of first reaction were searched.", "known_errors": "Such calculations failed our test of whether they predict a measured selectivity. A kinetic rule, which we fixed beforehand, turned their energies into a call of growth on one surface, on the other, or with no selectivity. It was right for 22 of 50 published cases (44%), where always saying “no selectivity” is right for 25. Of the 25 selective cases it got 6 and had 3 backwards, and it called 9 of the other 25 selective. Where all the functionals agreed it was right for 19 of 38. On 24 further cases it got 11, as does that same guess. This tests the slabs, the energies and that rule together, and says nothing of any one energy's accuracy. The simpler comparisons of rates that are given here weren't tested themselves, and neither they nor the methods' agreement should be read as a forecast of whether or where a film grows. Each surface is one small, ideal patch, which is taken to stay as it is. A rate is that of the most reactive site that was found, however scarce, so a face with few such sites can seem as reactive as one with many. Steps, grain boundaries, dirt, later reactions, the precursor's decomposition in the gas and the growth of nuclei are left out, so a ratio of first steps' rates isn't a film's selectivity. This method's transition states missed our check against measurements: r²SCAN+rVV10 put 18 of 19, mostly of small molecules on silicon and metals, lower against the gas than experiments do, and was off by 0.38 eV on average (76% of their mean size, or 3.7 decades in a rate at 250 °C), and rev-vdW-DF2 by 0.30 eV (59%). A second check judged r²SCAN+rVV10's mean errors by pass marks that we fixed beforehand. Its measurements are mostly of small molecules, and its desorptions mostly of weakly bound ones, near 200 K. The 55 free-energy barriers to desorption from metals were 22% off, mostly too high, which passes, but is no better than guessing one value for all (rev-vdW-DF2 was 30% off, mostly too low, and misses). Without Au and Ag r²SCAN+rVV10's error is 32%, which would miss. The 31 on bare oxides and graphite were 18% off, which passes (rev-vdW-DF2 was 29% off, and misses). The 20 prefactors of desorption were 1.5 decades off, mostly too high, which only just passes, but is no better than guessing one value for all. The 16 free-energy barriers to a first reaction on metals were 26% off, mostly too low, which misses (rev-vdW-DF2 was 26% off, mostly too low, and misses). The 14 free-energy barriers to a layer's decomposition on metals were 51% off, mostly too high, which misses, and is no better than guessing one value for all (rev-vdW-DF2 was 50% off, and misses). The worst was four times too high, in a perfect layer that left its fragments no free site, and 3 more layers gave no value. The 10 chances that a precursor reacts at a collision were 4.2 decades off, too high in 8, which misses, and is no better than guessing one value for all (rev-vdW-DF2 was 4.0 decades off, too high in 8, and misses). About half of those references are our estimates from the dose that saturates a face, whereas the calculation is for its best site. The 12 chances that H₂ or CH₄ reacts at a collision with a metal were 1.6 decades off, too high in 12, which passes (rev-vdW-DF2 was 1.0 decades off, too high in 10, and passes). The 43 full layers' densities were 27% off, which misses. On metals the outcome was right for 42 of 43 molecules that react on heating, and 18 of 27 that leave whole, which misses. Another 5 of its slowest cases hadn't ended. No rate was checked for a precursor of Mo, Ru or Hf, on a native oxide, or for any precursor on a layer. Our oxidised TiN ends in a closed, ordered layer, in which each O is bonded to three Ti, with no terminal OH or open Ti. In r²SCAN+rVV10 at 250 °C, eight inhibitors reacted 3 to 26 decades more slowly on it than on our amorphous TiO₂, so a real, disordered oxide on TiN may be far more reactive. The SiO₂ slab isn't in its lowest form. The values here count from the slab as it was prepared, unless they say otherwise.", "definitions": "Energies are electronic ones, in eV, with no zero-point term. A binding energy, a top and a reaction energy count from the surface and the molecule apart, and are negative where they lie lower. A reaction's top is its highest saddle, or what stands in for one, and its products may lie higher still. Its barrier is that top above the whole molecule's bound state, as it's given. No barrier was searched between that state and the gas or a path's start, so the desorption barrier is taken as the binding's size. A reaction's values are those of the site where its path was followed, and its product may lie lower at another. A table of the fastest reaction's rates takes each method's own fastest at each temperature. A star marks what is bound to the surface, and ·H a molecule or ligand that has taken up a hydrogen.", "rates": {"about": "Rates are by transition-state theory, from each named method's energies on r²SCAN+rVV10's structures, with a value for each temperature. The spread is the range of the methods' logarithms. rev-vdW-DF2 and optB88-vdW are close kin, so their agreement shows little. Gases are ideal, with their translation, rigid rotation, symmetry number and spin. Calculated vibrations are r²SCAN+rVV10's harmonic ones, of the whole molecule and of the surface's light atoms that it engages. A small imaginary one counts as real, and any under 50 cm⁻¹ is raised to that. Estimated vibrations come from a rule of ours, which turns a gas's rigid motions into soft vibrations and is fitted to calculated ones, so their prefactors are only typical ones. On 919 calculated states, most of them outside that fit, it misses the free energy's thermal part by 12% on average (about 13-fold in a rate at 280 °C), and by far more with bulky ligands, so it's shifted to match a like calculated state where there is one. Every site is taken to cover 0.2 nm², to match the calculated one, to ignore its neighbours and to trap each molecule that strikes it while it's empty. Desorption follows from that by detailed balance. “At once” marks a constant over kT/h, about 10¹³ s⁻¹, where this theory fails and no spread is given. A reaction's rate is how fast an unreacted site is converted for good, if that were its only reaction. A product can fall back until its by-product leaves, or until a further step uses it up, which is assumed to take a second. Only the time that a site spends unreacted is counted, so a rate can exceed that step's. The rate includes the wait for a molecule, so it can't exceed the collisions, and methods that all reach that limit may still differ on the barrier. Tunnelling, other conformers and a weakly bound molecule's free gliding are left out, so the spread isn't the whole error. These are single steps on an ideal face, and not rates of growth.", "celsius": [150, 250, 350], "pressures_Pa": {"co-reactant": 100}}, "surfaces": {"oxidised TiN": {"is": "TiN(111), with a full layer of O in the places of the next N, and H on one O in three", "note": "The full, ordered layer is an idealised ending.", "work_function_eV": {"r²SCAN+rVV10": 3.53}}, "SiO₂": {"is": "amorphous SiO₂ with 4.1 OH per nm²", "note": "This is one patch of 1.5 nm² of one glass, whose sites differ from each other and from other patches'. It has strained small rings, and hollows about 5 Å deep.", "slab's_band_edges_from_the_vacuum_eV": {"r²SCAN+rVV10": {"highest_filled": -8.15, "lowest_empty": -1.93}, "HSE06-D3(BJ)": {"highest_filled": -9.09, "lowest_empty": -1.75}}}}, "precursor_on_the_clean_surfaces": {"oxidised TiN": {"cell": "1.62 nm², 196 atoms before the gas, 3×3 k-points and 540 eV", "whole_molecule": {"held_by": "2 hydrogen bonds between its O and the face's H", "shortest_distances_Å": {"its O to the face's H": 1.9}, "its_most_stretched_bond": "Ru–O, by 3%", "bader_charge_of_the_bound_molecule_e": 0.06, "binding_energy_eV": {"r²SCAN+rVV10": -1.07, "rev-vdW-DF2": -0.85, "optB88-vdW": -1.23, "spread": "0.38 eV (36%)"}, "vibrations": "calculated", "desorption": {"log10_rate_constant_per_second": {"r²SCAN+rVV10": [9.7, 11.9, "at once"], "rev-vdW-DF2": [12.3, "at once", "at once"], "optB88-vdW": [7.8, 10.4, 12.2], "spread": [null, null]}}}, "fastest_reaction_by_r²SCAN+rVV10_at_250_C": {"equation": "O–H* + Ru(acac)₂(CO)₂ → O–Ru(acac)(CO)₂* + Hacac", "doubts": ["Some of these results are doubtful; see the notes after them."], "sort": "exchange of its acac with the face's O–H", "lengths_at_its_top_Å": {"O–H, parting": 1.54, "H–O, forming": 1.0, "Ru–O, forming": 3.17}, "barrier_eV": {"r²SCAN+rVV10": 0.72, "rev-vdW-DF2": 0.76, "optB88-vdW": 0.8, "spread": "0.08 eV (11%)"}, "top_eV": {"r²SCAN+rVV10": -0.35, "rev-vdW-DF2": -0.09, "optB88-vdW": -0.43, "spread": "0.34 eV (97%)"}, "reaction_energy_with_the_by_product_in_the_gas_eV": {"r²SCAN+rVV10": -0.44, "rev-vdW-DF2": -0.16, "optB88-vdW": -0.36, "spread": "0.28 eV (64%)"}, "the_same_with_the_product_settled_to_a_lower_form_which_the_rates_do_not_use_eV": {"r²SCAN+rVV10": -0.66, "rev-vdW-DF2": -0.38, "optB88-vdW": -0.62, "spread": "0.28 eV (42%)"}, "vibrations": "calculated and estimated", "notes_on_the_results": {"doubts": ["A constrained structure stands in for its transition state, so its rate is rough."]}}, "other_reactions": [{"equation": "Ru(acac)₂(CO)₂ → Ru(acac)₂(CO)* + CO", "doubts": ["Some of these results are doubtful; see the notes after them."], "r²SCAN+rVV10": {"reaction_energy_with_the_by_product_in_the_gas_eV": -0.25}, "notes_on_the_results": {"doubts": ["Its saddle is very loose, or another motion's."]}}]}, "SiO₂": {"cell": "1.45 nm², 101 atoms before the gas, 1×1 k-points and 540 eV", "doubts": ["Some of these results are doubtful; see the notes after them."], "whole_molecule": {"held_by": "2 hydrogen bonds between its O and the face's H", "shortest_distances_Å": {"its O to the face's H": 1.76}, "bader_charge_of_the_bound_molecule_e": 0.08, "binding_energy_eV": {"r²SCAN+rVV10": -1.33, "rev-vdW-DF2": -1.21, "optB88-vdW": -1.55, "HSE06-D3(BJ)": -1.38, "ωB97M-V": -1.39, "spread": "0.34 eV (26%)"}, "vibrations": "calculated", "desorption": {"log10_rate_constant_per_second": {"r²SCAN+rVV10": [5.7, 8.6, 10.5], "rev-vdW-DF2": [7.1, 9.7, 11.4], "optB88-vdW": [3.1, 6.4, 8.7], "HSE06-D3(BJ)": [5.1, 8.1], "ωB97M-V": [5.0, 8.0]}}}, "fastest_reaction_by_r²SCAN+rVV10_at_250_C": {"equation": "O–H* + Ru(acac)₂(CO)₂ → O–Ru(acac)(CO)₂* + Hacac", "doubts": ["Its top is the highest structure on the lowest way through all that DFT's search calculated, and may be no true saddle.", "Its rate, and any one energy for its whole equation, let the by-product leave as the product takes its settled form, which has more bonds to the face. No barrier to that was searched for, so the rate is an upper limit.", "Some of these results are doubtful; see the notes after them."], "sort": "exchange of its acac with the face's O–H", "lengths_at_its_top_Å": {"O–H, parting": 1.04, "H–O, forming": 1.41, "Ru–O, forming": 2.68}, "barrier_eV": {"r²SCAN+rVV10": 1.12, "rev-vdW-DF2": 1.08, "optB88-vdW": 1.03, "HSE06-D3(BJ)": 0.98, "ωB97M-V": 1.16, "spread": "0.18 eV (16%)"}, "top_eV": {"r²SCAN+rVV10": -0.21, "rev-vdW-DF2": -0.13, "optB88-vdW": -0.52, "HSE06-D3(BJ)": -0.4, "ωB97M-V": -0.23, "spread": "0.39 eV (186%)"}, "reaction_energy_with_the_by_product_in_the_gas_eV": {"r²SCAN+rVV10": 0.19, "rev-vdW-DF2": 0.26, "optB88-vdW": 0.15, "HSE06-D3(BJ)": 0.15, "ωB97M-V": 0.14, "spread": "0.12 eV (63%)"}, "vibrations": "calculated", "notes_on_the_results": {"doubts": ["An approximate top stands in for its transition state, so its rate is rough.", "On its path the molecule comes near its periodic image, so the values include that contact."]}}, "other_reactions": [{"equation": "Ru(acac)₂(CO)₂ → Ru(acac)₂(CO)* + CO", "r²SCAN+rVV10": {"top_eV": 0.81, "reaction_energy_with_the_by_product_in_the_gas_eV": 0.46}}], "notes_on_the_results": {"doubts": ["D3's coefficients for Ru switch near these structures, by a step of about 0.09 eV for each such atom, so HSE06-D3(BJ)'s values are less sure."]}}}, "co_reactant_on_the_clean_surface": {"oxidised TiN": {"cell": "0.93 nm², 112 atoms before the gas, 3×3 k-points and 540 eV", "whole_molecule": {"held_by": "no bond or hydrogen bond, going by distances", "shortest_distances_Å": {"its H to the face's H": 2.23}, "bader_charge_of_the_bound_molecule_e": 0.0, "binding_energy_eV": {"r²SCAN+rVV10": -0.08, "rev-vdW-DF2": -0.08, "optB88-vdW": -0.1, "spread": "0.02 eV"}, "vibrations": "calculated", "desorption": {"log10_prefactor_per_second_at_250_C": 12.7, "log10_rate_constant_per_second": {"r²SCAN+rVV10": [12.8, 12.8, 12.8], "rev-vdW-DF2": [12.8, 12.8, 12.8], "optB88-vdW": [12.6, 12.6, 12.6], "spread": [0.2, 0.2, 0.2]}}}, "fastest_reaction_by_r²SCAN+rVV10_at_250_C": {"equation": "OH* + H₂ → H* + H₂O", "sort": "condensation of its H–H with the face's O–H group", "lengths_at_its_top_Å": {"H–H, parting": 1.14, "H–O, forming": 1.04, "Ti–H, forming": 1.76}, "barrier_eV": {"r²SCAN+rVV10": 2.64, "rev-vdW-DF2": 2.62, "optB88-vdW": 2.71, "spread": "0.09 eV (3%)"}, "top_eV": {"r²SCAN+rVV10": 2.56, "rev-vdW-DF2": 2.54, "optB88-vdW": 2.6, "spread": "0.06 eV (2%)"}, "reaction_energy_with_the_by_product_in_the_gas_eV": {"r²SCAN+rVV10": 1.66, "rev-vdW-DF2": 1.53, "optB88-vdW": 1.62, "spread": "0.13 eV (8%)"}, "desorption_barrier_of_the_by_product_eV": {"r²SCAN+rVV10": 0.65, "rev-vdW-DF2": 0.59, "optB88-vdW": 0.62, "spread": "0.06 eV (9%)"}, "vibrations": "calculated", "log10_prefactor_per_second_at_250_C": 10.5}, "log10_rate_of_the_fastest_reaction_per_site_per_second": {"r²SCAN+rVV10": [-27.7, -21.6, -17.6], "rev-vdW-DF2": [-27.4, -21.4, -17.4], "optB88-vdW": [-28.1, -22.0, -17.9], "spread": [0.7, 0.6, 0.5]}, "other_reactions": [{"equation": "H₂ → H* + H*", "r²SCAN+rVV10": {"top_eV": 2.7, "reaction_energy_eV": 1.2}}]}}, "co_reactant_on_what_the_precursor_leaves_at_250_C": {"oxidised TiN": {"cell": "1.62 nm², 214 atoms before the gas, 3×3 k-points and 540 eV", "whole_molecule": {"held_by": "no bond or hydrogen bond, going by distances", "shortest_distances_Å": {"its H to the face's Ru": 2.58}, "bader_charge_of_the_bound_molecule_e": -0.01, "binding_energy_eV": {"r²SCAN+rVV10": -0.06, "rev-vdW-DF2": -0.04, "optB88-vdW": -0.06, "spread": "0.02 eV"}, "vibrations": "calculated", "desorption": {"log10_prefactor_per_second_at_250_C": 12.6, "log10_rate_constant_per_second": {"r²SCAN+rVV10": [12.9, 12.9, 12.8], "rev-vdW-DF2": ["at once", 13.0, 13.0], "optB88-vdW": [12.9, 12.9, 12.8], "spread": [null, 0.1, 0.2]}}}, "fastest_reaction_by_r²SCAN+rVV10_at_250_C": {"equation": "Ru(acac)(CO)₂* + H₂ → RuH(CO)₂* + Hacac", "sort": "transfer of its hydrogen to the fragment's acac", "lengths_at_its_top_Å": {"H–H, parting": 1.11, "H–O, forming": 1.25, "Ru–H, forming": 1.68}, "barrier_eV": {"r²SCAN+rVV10": 1.17, "rev-vdW-DF2": 1.03, "optB88-vdW": 1.15, "spread": "0.14 eV (12%)"}, "top_eV": {"r²SCAN+rVV10": 1.11, "rev-vdW-DF2": 0.99, "optB88-vdW": 1.09, "spread": "0.12 eV (11%)"}, "reaction_energy_with_the_by_product_in_the_gas_eV": {"r²SCAN+rVV10": 0.78, "rev-vdW-DF2": 0.55, "optB88-vdW": 0.89, "spread": "0.34 eV (44%)"}, "desorption_barrier_of_the_by_product_eV": {"r²SCAN+rVV10": 0.23, "rev-vdW-DF2": 0.01, "optB88-vdW": 0.27, "spread": "0.26 eV (113%)"}, "vibrations": "calculated", "log10_prefactor_per_second_at_250_C": 10.2}, "log10_rate_of_the_fastest_reaction_per_site_per_second": {"r²SCAN+rVV10": [-10.1, -7.5, -5.7], "rev-vdW-DF2": [-8.5, -6.2, -4.6], "optB88-vdW": [-9.8, -7.2, -5.5], "spread": [1.6, 1.3, 1.1]}}, "SiO₂": {"cell": "1.45 nm², 119 atoms before the gas, 1×1 k-points and 540 eV", "doubts": ["Some of these results are doubtful; see the notes after them."], "whole_molecule": {"held_by": "2 bonds between its H and the face's Ru", "shortest_distances_Å": {"its H to the face's Ru": 1.74}, "its_most_stretched_bond": "H–H, by 13%", "bader_charge_of_the_bound_molecule_e": 0.06, "binding_energy_eV": {"r²SCAN+rVV10": -0.4, "rev-vdW-DF2": -0.38, "optB88-vdW": -0.48, "HSE06-D3(BJ)": -0.61, "ωB97M-V": -0.5, "spread": "0.23 eV (58%)"}, "vibrations": "calculated"}, "fastest_reaction_by_r²SCAN+rVV10_at_250_C": {"equation": "Ru(acac)(CO)₂* + H₂ → RuH(CO)₂* + Hacac", "doubts": ["Its top is the highest structure on the lowest way through all that DFT's search calculated, and may be no true saddle.", "Some of these results are doubtful; see the notes after them."], "sort": "transfer of its hydrogen to the fragment's acac", "lengths_at_its_top_Å": {"H–H, parting": 1.12, "H–O, forming": 1.25, "Ru–H, forming": 1.67}, "barrier_eV": {"r²SCAN+rVV10": 0.87, "rev-vdW-DF2": 0.82, "optB88-vdW": 0.88, "HSE06-D3(BJ)": 0.85, "ωB97M-V": 0.98, "spread": "0.16 eV (18%)"}, "top_eV": {"r²SCAN+rVV10": 0.47, "rev-vdW-DF2": 0.44, "optB88-vdW": 0.4, "HSE06-D3(BJ)": 0.23, "ωB97M-V": 0.48, "spread": "0.25 eV (53%)"}, "reaction_energy_with_the_by_product_in_the_gas_eV": {"r²SCAN+rVV10": 0.74, "rev-vdW-DF2": 0.67, "optB88-vdW": 0.89, "HSE06-D3(BJ)": 0.42, "ωB97M-V": 0.73, "spread": "0.47 eV (64%)"}, "desorption_barrier_of_the_by_product_eV": {"r²SCAN+rVV10": 1.38, "rev-vdW-DF2": 1.3, "optB88-vdW": 1.55, "HSE06-D3(BJ)": 1.33, "ωB97M-V": 1.43, "spread": "0.25 eV (18%)"}, "vibrations": "calculated", "log10_prefactor_per_second_at_250_C": 12.9, "notes_on_the_results": {"doubts": ["An approximate top stands in for its transition state, so its rate is rough."]}}, "log10_rate_of_the_fastest_reaction_per_site_per_second": {"r²SCAN+rVV10": [-2.6, -1.4, -0.6], "rev-vdW-DF2": [-2.2, -1.1, -0.4], "optB88-vdW": [-2.2, -0.8, 0.0], "HSE06-D3(BJ)": [0.3, 0.9, 1.3], "ωB97M-V": [-2.6, -1.5, -0.7], "spread": [2.9, 2.4, 2.0]}, "notes_on_the_results": {"doubts": ["The face has rearranged under the bound molecule, in that 1 of its Ru–O bonds parted. The binding includes that, and no barrier to it was searched for.", "D3's coefficients for Ru switch near these structures, by a step of about 0.09 eV for each such atom, so HSE06-D3(BJ)'s values are less sure."]}}}, "comparison": {"about": "These are calculated steps on ideal slabs, and no forecast of whether or where a film grows, even where the methods agree. A rule that we built on such steps called 22 of 50 published cases of selective deposition rightly (44%), where always saying “no selectivity” gets 25. What follows comes from the same states as the rates above. The precursor's uptake is how often an empty site gains it for at least a second. Where the bound molecule stays that long, every collision is assumed to count, less any that a calculated saddle before that state turns back. Otherwise it's the collisions times the chance of its likeliest reaction that leaves its central atom there. It has a range where a product can fall back or carry that atom off, or where the whole molecule, if it ignored its neighbours, would fill most sites but leaves within a second, as the further step that uses that state up takes a second or no time. Where r²SCAN+rVV10 has a by-product leave within that second, its calculated exit is the further step, and gives no range.", "log10_of_the_precursor's_uptake_on_oxidised TiN_over_that_on_SiO₂": {"rev-vdW-DF2": [-4.0, -3.7, -3.5], "optB88-vdW": ["-6.7 to -3.7", -4.0, -3.8]}, "at_250_C": "By r²SCAN+rVV10, on oxidised TiN the precursor is taken up by reacting (O–H* + Ru(acac)₂(CO)₂ → O–Ru(acac)(CO)₂* + Hacac), at very roughly 10^-4 s⁻¹. On oxidised TiN the top is no saddle, so the rate is rough. On SiO₂ the precursor is taken up by reacting (O–H* + Ru(acac)₂(CO)₂ → O–Ru(acac)(CO)₂* + Hacac), at very roughly 10^-2 s⁻¹. On SiO₂ the top is approximate, so the rate is rough. On SiO₂ part of that reaction's way has no calculated top, so the rate may be too high. Its calculated uptake is at least tenfold faster on SiO₂ by all 3 methods."}, "run_times": {"about": "Measured hours of all the calculations that this pair draws on, most of which other records share. A card is a GPU.", "programs": ["dft", "dft", "PET-MAD-S 1.6.0", "dft-python", "simple-dftd3 1.7"], "r²SCAN+rVV10": {"core_hours": 4409.64, "card_hours": 0.21}, "rev-vdW-DF2": {"core_hours": 198.0}, "optB88-vdW": {"core_hours": 196.45}, "HSE06-D3(BJ)": {"core_hours": 41.48}, "ωB97M-V": {"core_hours": 306.6, "card_hours": 0.01}, "searches, and other runs": {"core_hours": 634.57, "card_hours": 0.14}}}